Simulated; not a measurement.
{"formula": "CrFeIr6", "space_group": "P-6m2", "property": "relaxed structure and formation energy", "method": {"name": "r²SCAN", "program": "dft", "known_error": "On magnetic metals in our tests, it missed measured formation enthalpies by 0.08 eV per atom and volumes by 2% on average. Its competing phases and elements may have used any of our builds. Put on one zero, their energies agreed within 0.13 meV per atom in nine of ten, but about one magnetic run in fifty ended in another state."}, "notes": ["A learned potential took the relaxation's first steps, and DFT finished it. No distortion of lower symmetry was looked for, except any that an order of spins or orbitals brings, so the crystal may be unstable against one.", "The values with spin–orbit coupling rest on a further run, with no atom moved and the spins started along c. All the others leave it out.", "The hull is built from a list of measured and predicted phases of these elements, in the same method. Most of those were relaxed by a learned potential and then loosely by DFT, which in a few left the potential's cell as it was.", "In our tests the cohesive energies of 22 transition metals missed by 0.4 eV per atom on average, and a compound carries its elements' errors in proportion.", "The states at the Fermi level are averaged over about 0.1 eV.", "A label such as Ir1 counts that element's sites, in the structure's order.", "The formation energy is relative to antiferromagnetic bcc Cr, ferromagnetic bcc Fe and fcc Ir.", "Our list of phases has no other structure of this formula, so none was compared.", "r²SCAN puts the magnetic metals Cr, Fe and Co too low in energy beside many of their compounds, so one that has been made can seem unstable, most of all where that element is among its competing phases. In our tests, the formation energies of CoSb, Co₂P, Zr₂Co, HfCo₂, FeGe, FeSi and Cr₃Si lay about 0.1 to 0.2 eV per atom above measured ones, but those of Pt's alloys with Cr or Fe (CrPt₃, FePt, FePt₃ and Fe₃Pt) lay about as far below.", "r²SCAN can give a metal moments that are too large, or that the real one lacks, and can choose the wrong order."], "structure": {"cell": {"a": 5.419, "c": 4.316}, "sites": [["Cr", "1a", 0, 0, 0], ["Fe", "1d", "1/3", "2/3", 0.5], ["Ir", "3j", 0.4978, 0.5022, 0], ["Ir", "3k", 0.835, 0.165, 0.5]], "relaxed_in": "r²SCAN", "before_relaxation": {"source": "a calculated one from the Open Quantum Materials Database", "space_group": "P-6m2", "cell": {"a": 5.444, "c": 4.314}, "sites": [["Cr", "1a", 0, 0, 0], ["Fe", "1d", "1/3", "2/3", 0.5], ["Ir", "3j", 0.4974, 0.5026, 0], ["Ir", "3k", 0.836, 0.164, 0.5]]}}, "values": {"formation_energy_eV_per_atom": -0.139, "energy_above_hull_meV_per_atom": 43, "cohesive_energy_eV_per_atom": 6.5, "band_gap_eV": 0.0, "states_at_fermi_level_per_eV_per_atom": 0.81, "unenhanced_sommerfeld_coefficient_mJ_per_K2_per_mol_of_atoms": 1.91, "density_g_per_cm3": 19.08, "volume_Å3_per_atom": 13.72, "magnetic_order": "ferrimagnetic", "kind_of_order_is_decided_in_this_method": true, "net_moment_μB_per_formula_unit": 0.94, "formation_energy_with_spin_orbit_eV_per_atom": -0.141, "band_gap_with_spin_orbit_eV": 0.0, "states_at_fermi_level_with_spin_orbit_per_eV_per_atom": 0.8, "dimensions_of_bonding": 3, "is_polar": false, "nearest_neighbours_Å": {"Fe–Ir": 2.65, "Cr–Ir": 2.66}, "neighbours": {"Cr": "12 Ir (6 at 2.66 and 6 at 2.71 Å) [anticuboctahedron]", "Fe": "12 Ir (6 at 2.65 and 6 at 2.71 Å) [anticuboctahedron]", "Ir1": "2 Fe at 2.65 Å, 8 Ir (2 at 2.67, 4 at 2.68 and 2 at 2.75 Å) and 2 Cr at 2.71 Å [anticuboctahedron]", "Ir2": "2 Cr at 2.66 Å, 8 Ir (6 at 2.68 and 2 at 2.74 Å) and 2 Fe at 2.71 Å [anticuboctahedron]"}, "shortest_distances_of_other_pairs_Å": {"Cr–Fe": 3.8}, "lowest_mixture_of_other_formulas": [{"formula": "CrIr7", "space_group": "Fm-3m", "share_of_atoms": 0.5, "formation_energy_eV_per_atom": -0.14, "structure_is_from": "Alexandria"}, {"formula": "CrIr3", "space_group": "Pm-3m", "share_of_atoms": 0.25, "formation_energy_eV_per_atom": -0.249, "structure_is_from": "the Materials Project"}, {"formula": "FeIr", "space_group": "Pm-3m", "share_of_atoms": 0.25, "formation_energy_eV_per_atom": -0.2, "structure_is_by_analogy": true}], "energy_above_that_mixture_meV_per_atom": 43}, "run_times": {"relaxation_and_ground_state": ["The learned potential PET-OMat, first guess at the structure, which DFT may not use (8 atoms): 9 s on 4 vCPUs (AMD EPYC).", "r²SCAN single point, 11 runs (8 atoms): from 10 s (392 k-points, light settings) to 58 s (972 k-points, spin-polarised) on 4 vCPUs, summing to 4.9 min.", "r²SCAN single point, 15 runs (spin-polarised): from 10 s (16 atoms, 196 k-points, light settings) to 2.4 min (32 atoms, 432 k-points) on 16 vCPUs (AMD EPYC), summing to 9.7 min.", "r²SCAN relaxation, 7 runs (spin-polarised): from 10 s (8 atoms, 441 k-points, 5 steps) to 99 s (32 atoms, 108 k-points, 4 steps) on 16 vCPUs (AMD EPYC), summing to 3.5 min.", "r²SCAN single point with band energies (16 atoms, 392 k-points, bands at 195 k-points, spin-polarised): 98 s on 16 vCPUs (AMD EPYC).", "r²SCAN single point with density of states (16 atoms, 108 k-points, 864-point k-mesh for the density of states, spin-polarised): 50 s on 16 vCPUs (AMD EPYC).", "r²SCAN+SOC single point with density of states (16 atoms, 108 k-points, 864-point k-mesh for the density of states): 3.4 min on 16 vCPUs (AMD EPYC).", "Together these used 5.4 vCPU-hours."]}}